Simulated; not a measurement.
{"formula": "BaZnPF", "space_group": "P4/nmm", "property": "relaxed structure and formation energy", "method": {"name": "r²SCAN", "program": "dft", "known_error": "On compounds other than oxides and halides in our tests, it missed measured formation enthalpies by 0.06 eV per atom and volumes by 1.6% on average. Its competing phases and elements may have used one too. Put on one zero, their energies agreed within 0.13 meV per atom in nine of ten, but about one magnetic run in fifty ended in another state."}, "notes": ["A learned potential took the relaxation's first steps, and DFT finished it. No distortion of lower symmetry was looked for, except any that an order of spins or orbitals brings, so the crystal may be unstable against one.", "The hull is built from a list of measured and predicted phases of these elements, in the same method. Most of those were relaxed by a learned potential and then loosely by DFT, which in a few left the potential's cell as it was.", "The formation energy is relative to bcc Ba, hcp Zn, black P (measured enthalpies usually start from red P or else from white P, which lies higher) and F₂ molecules.", "Our list of phases has no other structure of this formula, so none was compared."], "structure": {"origin_choice": 2, "cell": {"a": 4.141, "c": 9.497}, "sites": [["Ba", "2c", 0.25, 0.25, 0.3312], ["Zn", "2a", 0.75, 0.25, 0], ["P", "2c", 0.25, 0.25, 0.8531], ["F", "2b", 0.75, 0.25, 0.5]], "relaxed_in": "r²SCAN", "before_relaxation": {"source": "a measured one from the Crystallography Open Database", "space_group": "P4/nmm", "origin_choice": 2, "cell": {"a": 4.156, "c": 9.457}, "sites": [["Ba", "2c", 0.25, 0.25, 0.3318], ["Zn", "2a", 0.75, 0.25, 0], ["P", "2c", 0.25, 0.25, 0.8509], ["F", "2b", 0.75, 0.25, 0.5]]}}, "values": {"formation_energy_eV_per_atom": -2.111, "energy_above_hull_meV_per_atom": 0, "cohesive_energy_eV_per_atom": 4.05, "band_gap_eV": 0.72, "gap_is_direct": true, "least_direct_gap_eV": 0.72, "density_g_per_cm3": 5.15, "volume_Å3_per_atom": 20.36, "magnetic_order": "none", "dimensions_of_bonding": 3, "is_polar": false, "nearest_neighbours_Å": {"Zn–P": 2.5, "Ba–F": 2.62}, "neighbours": {"Ba": "4 F at 2.62 Å and 4 P at 3.41 Å [BaF₄P₄ square antiprism]", "Zn": "4 P at 2.50 Å and 4 Zn at 2.93 Å [ZnP₄ tetrahedron]", "P": "4 Zn at 2.50 Å and 4 Ba at 3.41 Å", "F": "4 Ba at 2.62 Å"}, "shortest_distances_of_other_pairs_Å": {"Ba–Zn": 3.77}, "lowest_mixture_of_other_formulas": [{"formula": "BaZn2P2", "space_group": "Pnma", "share_of_atoms": 0.625, "formation_energy_eV_per_atom": -0.845, "structure_is_by_analogy": true}, {"formula": "BaF2", "space_group": "Fm-3m", "share_of_atoms": 0.375, "formation_energy_eV_per_atom": -4.183, "structure_is_from": "the Materials Project"}], "energy_above_that_mixture_meV_per_atom": -14}, "measured": ["Measured at 293 K: a = 4.156 Å and c = 9.457 Å (Kabbour et al., Journal of Materials Chemistry, 2005; COD 7203812). The relaxed volume is 0.3% smaller. In the measured cell, the relaxed fractional coordinates put every atom within 0.03 Å of its measured place.", "Measured: volume 20.42 Å³/atom (293 K, diffraction)."], "notes_on_the_results": {"notes": ["Through its 4 P and 4 F, Ba shares faces with 4 Ba, edges with 4 Ba and 4 Zn, and corners with 4 Ba and 8 Zn. Through its 4 P, Zn shares edges with 4 Ba and 4 Zn, and corners with 8 Ba and 4 Zn (Zn–P–Zn 112°).", "The relaxed crystal is itself among the listed phases, and the Materials Project or the COD lists a sample in its space group.", "No moments survive from a start with parallel spins.", "The band gap is direct, at Γ.", "At its size, the gap in r²SCAN is typically 20 to 40% too narrow, by our tests, and can be under half the real one."]}, "run_times": {"relaxation_and_ground_state": ["r²SCAN single point, 2 runs (8 atoms): 8 s (64 k-points, spin-polarised) and 13 s (256 k-points) on 4 vCPUs (AMD EPYC).", "r²SCAN relaxation (8 atoms, 100 k-points, 5 steps): 11 s on 4 vCPUs (AMD EPYC).", "r²SCAN single point with band energies, 2 runs (8 atoms, 128 k-points): 6 s (bands at 3 k-points) and 11 s (bands at 91 k-points) on 4 vCPUs (AMD EPYC).", "Together these used 3.3 vCPU-minutes."]}}